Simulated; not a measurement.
{"formula": "BaCa2Zn2Si2", "space_group": "R-3m", "property": "relaxed structure and formation energy", "method": {"name": "r²SCAN", "program": "dft", "known_error": "On alloys and other crystals with few anions or none in our tests, it missed measured formation enthalpies by 0.05 eV per atom and volumes by 1.5% on average. Its competing phases and elements may have used any of our builds. Put on one zero, their energies agreed within 0.13 meV per atom in nine of ten, but about one magnetic run in fifty ended in another state."}, "notes": ["The hull is built from a list of measured and predicted phases of these elements, in the same method. Most of those were relaxed by a learned potential and then loosely by DFT, which in a few left the potential's cell as it was.", "The states at the Fermi level are averaged over about 0.1 eV.", "The formation energy is relative to bcc Ba, fcc Ca, hcp Zn and diamond Si.", "Our list of phases has no other structure of this formula, so none was compared."], "structure": {"cell": {"a": 4.435, "c": 29.979}, "sites": [["Ba", "3a", 0, 0, 0], ["Ca", "6c", 0, 0, 0.1341], ["Zn", "6c", 0, 0, 0.4171], ["Si", "6c", 0, 0, 0.2504]], "relaxed_in": "r²SCAN", "before_relaxation": {"source": "a calculated one from the Alexandria database", "space_group": "R-3m", "cell": {"a": 4.469, "c": 30.187}, "sites": [["Ba", "3a", 0, 0, 0], ["Ca", "6c", 0, 0, 0.1333], ["Zn", "6c", 0, 0, 0.4157], ["Si", "6c", 0, 0, 0.2502]]}}, "values": {"formation_energy_eV_per_atom": -0.389, "energy_above_hull_meV_per_atom": 104, "cohesive_energy_eV_per_atom": 3.03, "band_gap_eV": 0.0, "states_at_fermi_level_per_eV_per_atom": 0.38, "unenhanced_sommerfeld_coefficient_mJ_per_K2_per_mol_of_atoms": 0.89, "density_g_per_cm3": 3.94, "volume_Å3_per_atom": 24.32, "magnetic_order": "none", "dimensions_of_bonding": 3, "is_polar": false, "nearest_neighbours_Å": {"Zn–Si": 2.56, "Ca–Zn": 2.97, "Ba–Si": 3.57}, "neighbours": {"Ba": "6 Si at 3.57 Å and 6 Zn at 3.59 Å", "Ca": "3 Zn at 2.97 Å, 4 Si (3 at 2.99 and 1 at 3.49 Å) and 3 Ca at 3.22 Å", "Zn": "3 Si at 2.56 Å, 3 Ca at 2.97 Å and 3 Ba at 3.59 Å", "Si": "3 Zn at 2.56 Å, 4 Ca (3 at 2.99 and 1 at 3.49 Å) and 3 Ba at 3.57 Å"}, "lowest_mixture_of_other_formulas": [{"formula": "CaZnSi", "space_group": "P6_3/mmc", "share_of_atoms": 0.5, "formation_energy_eV_per_atom": -0.53, "structure_is_from": "the Materials Project"}, {"formula": "BaCaSi", "space_group": "Pnma", "share_of_atoms": 0.357, "formation_energy_eV_per_atom": -0.535, "structure_is_from": "the Materials Project"}, {"formula": "BaZn5", "space_group": "Cmcm", "share_of_atoms": 0.143, "formation_energy_eV_per_atom": -0.26, "structure_is_from": "the Materials Project"}], "energy_above_that_mixture_meV_per_atom": 104}, "notes_on_the_results": {"notes": ["DFT reaches this structure both by itself and after a learned potential has taken the relaxation's first steps. No distortion of lower symmetry was looked for, except any that an order of spins or orbitals brings, so the crystal may be unstable against one.", "No moments survive from a start with parallel spins."]}, "run_times": {"relaxation_and_ground_state": ["The learned potential PET-MAD, first guess at the structure, which DFT may not use (7 atoms): 16 s on 4 vCPUs (AMD EPYC).", "r²SCAN single point, 5 runs (7 atoms): from 10 s (50 k-points, spin-polarised) to 20 s (242 k-points, spin-polarised, light settings) on 4 vCPUs (Intel Xeon), summing to 76 s.", "r²SCAN relaxation (7 atoms, 338 k-points, 6 steps): 15 s on 16 vCPUs (Intel Xeon).", "r²SCAN relaxation (7 atoms, 100 k-points, 5 steps): 11 s on 4 vCPUs (Intel Xeon).", "r²SCAN single point with band energies (7 atoms, 338 k-points, bands at 156 k-points): 9 s on 16 vCPUs (Intel Xeon).", "Together these used 13 vCPU-minutes."]}}